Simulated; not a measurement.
{"formula": "Mg2Cd3Se5", "space_group": "I-4m2", "property": "point defect", "of": {"defect": "Mg vacancy"}, "method": {"name": "r²SCAN+rVV10 supercell at one k-point, searched from several starting structures in PBEsol, corrected for its size, and set against HSE06's band edges", "program": "VASP 6.6.1, with our DFT code for the band edges and the permittivity, and pydefect 0.10.1 for the correction", "known_error": "This sort of defect wasn't checked systematically, but donors' levels deeper than 0.1 eV were 0.4 eV from measured ones on average, and anion vacancies' 0.6 eV, and localised holes were up to 0.8 eV too deep; formation energies were 0.5 eV off for Schottky and Frenkel pairs, nearly all in halides, and a like calculation of neutral oxygen vacancies was 0.8 eV off."}, "notes": ["Charges from +4 to −2 were calculated, in a supercell of 50 atoms whose images lie 9.6 Å apart. There, at one mean-value k-point, away from Γ, VASP relaxed 48 defect structures with PBEsol, and then, with r²SCAN+rVV10, the best at each charge that the defect held. A relaxation stops, often at its first step in the second functional, once it is predicted to gain under 4 meV more in the first or 8 meV in the second, and that gain is counted. One that runs out of steps may have up to 50 meV left. The size correction (after Kumagai and Oba) uses a static permittivity of 8.2 to 8.4 by axis.", "At a charge of 0 or above, the vacancy's holes can bond the anions around it in many ways. So further starting structures brought those anions together, or moved one towards the empty site. The most promising new structures, if any, were also relaxed in r²SCAN+rVV10, and count where it finds them clearly lower. A still lower one isn't ruled out.", "The remaining notes are on the crystal's structure and ground state.", "The gap in r²SCAN+rVV10 is typically 20 to 30% too narrow, by our tests."], "caution": "Some of these results are doubtful; see the notes after them.", "values": {"host_band_gap_eV": 2.25, "stable_charges": [2, -1, -2], "transition_levels": [{"charges": "+2/-1", "above_valence_band_eV": null, "below_conduction_band_eV": null}, {"charges": "-1/-2", "above_valence_band_eV": 1.24, "below_conduction_band_eV": 1.01, "kind": "hole localised at the defect"}], "formation_energy_with_fermi_level_at_valence_band_top_eV": {"+4": 2.01, "+3": 1.46, "+2": 1.35, "+1": 2.22, "0": 2.6, "-1": 3.0, "-2": 4.25}, "formation_energy_with_fermi_level_in_mid_gap_eV": 1.87, "growth_for_these_energies": {"favours_the_defect": "most", "chemical_potentials_from_elements_at_0_K_eV": {"Mg": -2.88}, "in_equilibrium_with": ["the phases into which the crystal would decompose, in its place", "solid MgSe from the Materials Project", "solid MgSe₂ from the Materials Project"]}, "opposite_growth": {"chemical_potentials_from_elements_at_0_K_eV": {"Mg": -1.49}, "in_equilibrium_with": ["the phases into which the crystal would decompose, in its place", "elemental Cd", "solid CdSe from the Materials Project", "solid MgSe from the Materials Project"], "adds_to_formation_energy_eV": 1.39}, "unpaired_electrons": {"+2": 0, "-1": 1, "-2": 0}, "capture_of_a_carrier": {"charge_before": -1, "captures": "electron", "zero_phonon_line_eV": 1.01, "relaxation_energy_eV": 0.55, "mean_phonon_energy_meV": 20, "huang_rhys_factor": 27.9, "classical_barrier_to_nonradiative_capture_eV": 0.1, "emission_peak_if_radiative_eV": 0.46, "emission_width_at_300_K_eV": 0.41}}, "structure": {"cell": {"a": 4.272, "c": 30.034}, "sites": [["Mg", "4e", 0, 0, 0.4008], ["Cd", "2a", 0, 0, 0], ["Cd", "4e", 0, 0, 0.1984], ["Se", "2c", 0, 0.5, 0.25], ["Se", "4f", 0, 0.5, 0.0518], ["Se", "4f", 0, 0.5, 0.6466]], "relaxed_in": "r²SCAN+rVV10", "starting_structure": "a calculated one, made by putting other elements into a structure from the Materials Project or the Crystallography Open Database and relaxing it with the learned potential PET-OMat"}, "ground_state": {"method": "r²SCAN+rVV10", "program": "our DFT code", "energy_above_hull_meV_per_atom": 12, "magnetic_order": "none"}, "notes_on_the_results": {"notes": ["Aligned by the mean electrostatic potential, HSE06's valence-band top lies 0.30 eV below r²SCAN+rVV10's, and its conduction-band bottom 0.19 eV above r²SCAN+rVV10's, whose gap is 1.77 eV with the supercell's settings. Unless it is said below, a deep level stays put while those edges move, so its depth changes by that edge's shift.", "The level (+2/−1) isn't settled, since if the localised hole comes out too deep, it comes out too near the valence band. The crossing (+2/−2) doesn't depend on that, and lies 0.72 eV above the valence-band top. At the level (−1/−2) the hole is localised on a single Se (one with 2 Cd and 1 Mg neighbours). Its energy is taken from the orbital that it empties, in the distorted cell with that orbital filled, since r²SCAN would spread it out, and moves with the valence-band top from r²SCAN to HSE06.", "At a charge of −2, its 4 nearest Se (at first 2.57 Å away) move about 0.15 Å inwards. At a charge of +2, one Se atom nearby moves 3.2 Å, into the empty site, and then has 3 Se at 2.59 Å. At a charge of −1 the defect has the localised hole. 76% of its orbital is on one Se. The Se's bond to Mg, of 2.52 Å, lengthens by 0.10 Å, and its 2 bonds to Cd, of 2.57 Å, lengthen by 0.11 Å. The Se moves 0.47 Å relative to those neighbours.", "At a charge of 0 it or the atoms near it can rearrange, but the best such structure that was found misses being stable by 0.15 eV where it comes nearest: its 4 nearest Se (at first 2.57 Å away) move by 0.2 to 0.6 Å inwards, and two Se have formed a bond of 2.43 Å.", "These energies put the crystal 12 meV per atom above its competing phases of other formulas, which is within the functional's error, so it is taken as level with them, which narrows the chemical potentials' range or fixes them.", "At a charge of −1 the defect can capture an electron from the conduction-band bottom, which frees 1.01 eV. The atoms then move, by 6.7 amu^½ Å in mass-weighted distance, and give 0.55 eV to phonons, so the emission peaks at 0.46 eV. Of that relaxation, 0.11 eV is the correction for the cell's size, mostly for the ions' polarisation beyond it. The motion and its forces are only those within the cell. By the forces that set off that motion, the phonons' mean energy is 20 meV, and so the Huang–Rhys factor is 28. That makes the band 0.24 eV wide at half its height in the cold, and 0.41 eV at 300 K. The two states' parabolas cross 0.10 eV up, which is the classical barrier to capture without light. Any error in HSE06's gap passes into these energies. Stiff modes rule the phonons' mean energy, so the Huang–Rhys factor is a lower bound. In our tests in GaN, this method's emission peaks were 0.15 to 0.9 eV too low.", "These numbers aren't settled, and are only for information. Counted from the valence-band top, the runs put the level (+2/−1) at 0.55 eV.", "With the Fermi level less than 0.13 eV below the conduction-band bottom its energy is below zero, so it would form until it had pushed the Fermi level back.", "The size correction reaches 2.2 eV, so the energy at a charge of +4 is less sure. At a charge of +2 it has in effect become Se on Mg's site beside a vacancy of Se. No barrier to that change was calculated, so a plain vacancy may persist, with other levels. Only the nearest neighbours are listed, so longer bonds may be left out."]}, "run_times": {"this_property": ["Our DFT code, r²SCAN single point, 2 runs (10 atoms): 13 s (49 k-points) and 19 s (144 k-points) on 4 vCPUs (AMD EPYC).", "Our DFT code, r²SCAN single point with band energies, 2 runs (10 atoms, 49 k-points): 12 s (bands at 3 k-points) and 20 s (bands at 33 k-points) on 4 vCPUs (AMD EPYC).", "Our DFT code, HSE06 single point (10 atoms, 49 k-points): 53 s on 16 vCPUs (AMD EPYC).", "Our DFT code, r²SCAN single point with band energies (10 atoms, 81 k-points, bands at 4 k-points): 10 s on 4 vCPUs (Intel Xeon 6975P-C).", "Our DFT code, r²SCAN DFPT Γ-point phonons, permittivity and Born charges with their ground state (10 atoms, 81 k-points, further k-points of its own for the field's response): 3.2 min on 4 vCPUs (Intel Xeon 6975P-C).", "pydefect, finite-size charge corrections, 51 runs: 2 to 3 s each on 4 vCPUs (AMD EPYC), summing to 1.8 min.", "Its runs, timed or not, include those on the perfect crystal, and any on an element, but not those behind its hull of competing phases."]}}